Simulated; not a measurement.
{"formula": "Hf2CrZn", "space_group": "P4/mmm", "property": "relaxed structure and formation energy", "method": {"name": "r²SCAN", "program": "dft", "known_error": "On magnetic metals in our tests, it missed measured formation enthalpies by 0.08 eV per atom and volumes by 2% on average. Its competing phases and elements may have used any of our builds. Put on one zero, their energies agreed within 0.13 meV per atom in nine of ten, but about one magnetic run in fifty ended in another state."}, "notes": ["A learned potential took the relaxation's first steps, and DFT finished it. No distortion of lower symmetry was looked for, except any that an order of spins or orbitals brings, so the crystal may be unstable against one.", "The values with spin–orbit coupling rest on a further run, with no atom moved and the spins started along c. All the others leave it out.", "The hull is built from a list of measured and predicted phases of these elements, in the same method. Most of those were relaxed by a learned potential and then loosely by DFT, which in a few left the potential's cell as it was.", "In our tests the cohesive energies of 22 transition metals missed by 0.4 eV per atom on average, and a compound carries its elements' errors in proportion.", "The states at the Fermi level are averaged over about 0.1 eV.", "Our list of phases has no other structure of this formula, so none was compared.", "r²SCAN puts the magnetic metals Cr, Fe and Co too low in energy beside many of their compounds, so one that has been made can seem unstable, most of all where that element is among its competing phases. In our tests, the formation energies of CoSb, Co₂P, Zr₂Co, HfCo₂, FeGe, FeSi and Cr₃Si lay about 0.1 to 0.2 eV per atom above measured ones, but those of Pt's alloys with Cr or Fe (CrPt₃, FePt, FePt₃ and Fe₃Pt) lay about as far below.", "r²SCAN can give a metal moments that are too large, or that the real one lacks, and can choose the wrong order."], "structure": {"cell": {"a": 3.23, "c": 6.754}, "sites": [["Hf", "2g", 0, 0, 0.2444], ["Cr", "1c", 0.5, 0.5, 0], ["Zn", "1d", 0.5, 0.5, 0.5]], "relaxed_in": "r²SCAN", "before_relaxation": {"source": "a calculated one from the Alexandria database", "space_group": "P4/mmm", "cell": {"a": 3.263, "c": 6.57}, "sites": [["Hf", "2g", 0, 0, 0.2346], ["Cr", "1c", 0.5, 0.5, 0], ["Zn", "1d", 0.5, 0.5, 0.5]]}}, "values": {"formation_energy_eV_per_atom": -0.06, "energy_above_hull_meV_per_atom": 91, "cohesive_energy_eV_per_atom": 4.48, "band_gap_eV": 0.0, "states_at_fermi_level_per_eV_per_atom": 0.72, "unenhanced_sommerfeld_coefficient_mJ_per_K2_per_mol_of_atoms": 1.7, "density_g_per_cm3": 11.18, "volume_Å3_per_atom": 17.61, "magnetic_order": "ferromagnetic", "kind_of_order_is_decided_in_this_method": true, "net_moment_μB_per_formula_unit": 1.49, "formation_energy_with_spin_orbit_eV_per_atom": -0.066, "band_gap_with_spin_orbit_eV": 0.0, "states_at_fermi_level_with_spin_orbit_per_eV_per_atom": 0.73, "dimensions_of_bonding": 3, "is_polar": false, "nearest_neighbours_Å": {"Hf–Cr": 2.82, "Hf–Zn": 2.86}, "neighbours": {"Hf": "4 Cr at 2.82 Å, 4 Zn at 2.86 Å and 6 Hf (4 at 3.23, 1 at 3.30 and 1 at 3.45 Å)", "Cr": "8 Hf at 2.82 Å and 4 Cr at 3.23 Å", "Zn": "8 Hf at 2.86 Å and 4 Zn at 3.23 Å"}, "shortest_distances_of_other_pairs_Å": {"Cr–Zn": 3.38}, "lowest_mixture_of_other_formulas": [{"formula": "Hf2Zn", "space_group": "I4/mmm", "share_of_atoms": 0.75, "formation_energy_eV_per_atom": -0.202, "structure_is_from": "the Materials Project"}, {"formula": "Cr", "share_of_atoms": 0.25}], "energy_above_that_mixture_meV_per_atom": 91}, "notes_on_the_results": {"notes": ["The formation energy is relative to hcp Hf, antiferromagnetic bcc Cr and hcp Zn."]}, "run_times": {"relaxation_and_ground_state": ["The learned potential PET-OMat, first guess at the structure, which DFT may not use (4 atoms): 8 s on 4 vCPUs (AMD EPYC).", "r²SCAN single point, 10 runs: from 10 s (4 atoms, 576 k-points, light settings) to 62 s (8 atoms, 288 k-points, spin-polarised, light settings) on 4 vCPUs (Intel Xeon), summing to 4.8 min.", "r²SCAN single point, 3 runs (16 atoms, spin-polarised): from 15 s (324 k-points) to 24 s (320 k-points) on 16 vCPUs, summing to 57 s.", "r²SCAN relaxation, 2 runs (4 atoms, 512 k-points): 12 s (5 steps) and 30 s (spin-polarised, 7 steps) on 4 vCPUs (Intel Xeon).", "r²SCAN relaxation, 5 runs (spin-polarised): from 12 s (8 atoms, 256 k-points, 4 steps) to 26 s (16 atoms, 128 k-points, 4 steps) on 16 vCPUs, summing to 1.7 min.", "r²SCAN single point with band energies (4 atoms, 3,072 k-points, bands at 277 k-points, spin-polarised): 9 s on 16 vCPUs (AMD EPYC).", "r²SCAN single point with density of states (4 atoms, 2,000 k-points, spin-polarised): 59 s on 4 vCPUs (Intel Xeon).", "r²SCAN+SOC single point with density of states (4 atoms, 2,000 k-points): 24 s on 16 vCPUs (AMD EPYC).", "Together these used 77 vCPU-minutes."]}}